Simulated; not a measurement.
{"formula": "RbCo2MnBr8", "space_group": "R-3", "property": "relaxed structure and formation energy", "method": {"name": "r²SCAN+U+rVV10 (U = 2.3 eV on Co and 1.7 eV on Mn)", "program": "dft", "known_error": "On oxides and halides with a U in our tests, it missed measured formation enthalpies by 0.03 eV per atom and volumes by 2% on average. Its competing phases and elements may have used any of our builds. Put on one zero, their energies agreed within 0.13 meV per atom in nine of ten, but about one magnetic run in fifty ended in another state."}, "notes": ["A learned potential took the relaxation's first steps, and DFT finished it. No distortion of lower symmetry was looked for, except any that an order of spins or orbitals brings, so the crystal may be unstable against one.", "The hull is built from a list of measured and predicted phases of these elements, in the same method. Most of those were relaxed by a learned potential and then loosely by DFT, which in a few left the potential's cell as it was.", "The energies of the metals with a U, and of O₂, F₂ and Cl₂, each have a shift that is fitted to measured formation enthalpies.", "The states at the Fermi level are averaged over about 0.1 eV.", "A label such as Br1 counts that element's sites, in the structure's order.", "The formation energy is relative to bcc Rb, Co's fitted energy, Mn's fitted energy and solid Br₂.", "Our list of phases has no other structure of this formula, so none was compared.", "r²SCAN+U+rVV10 can choose the wrong magnetic order, or give one to a crystal that really has none."], "caution": "Some of these results are doubtful; see the notes after them.", "values": {"formation_energy_eV_per_atom": -0.918, "energy_above_hull_meV_per_atom": 87, "band_gap_eV": 0.0, "states_at_fermi_level_per_eV_per_atom": 0.56, "unenhanced_sommerfeld_coefficient_mJ_per_K2_per_mol_of_atoms": 1.31, "density_g_per_cm3": 4.3, "volume_Å3_per_atom": 28.91, "magnetic_order": "ferrimagnetic", "kind_of_order_is_decided_in_this_method": true, "net_moment_μB_per_formula_unit": 2.0, "dimensions_of_bonding": 3, "is_polar": false, "nearest_neighbours_Å": {"Co–Br": 2.36, "Mn–Br": 2.62, "Rb–Br": 3.77}, "neighbours": {"Rb": "12 Br (6 at 3.77 and 6 at 3.79 Å) [RbBr₁₂ cuboctahedron]", "Co": "4 Br (1 at 2.36 and 3 at 2.42 Å) [CoBr₄ tetrahedron, angles 106 to 113°]", "Mn": "6 Br at 2.62 Å [MnBr₆ octahedron]", "Br1": "1 Co at 2.36 Å and 3 Rb at 3.77 Å", "Br2": "1 Co at 2.42 Å, 1 Mn at 2.62 Å (Co–Br–Mn 120°) and 1 Rb at 3.79 Å"}, "lowest_mixture_of_other_formulas": [{"formula": "CoBr2", "space_group": "P-3m1", "share_of_atoms": 0.5, "formation_energy_eV_per_atom": -0.68}, {"formula": "RbMnBr3", "space_group": "Pnma", "share_of_atoms": 0.208, "formation_energy_eV_per_atom": -1.585, "structure_is_by_analogy": true}, {"formula": "RbBr3", "space_group": "Pnma", "share_of_atoms": 0.167, "formation_energy_eV_per_atom": -1.063, "structure_is_by_analogy": true}, {"formula": "MnBr2", "space_group": "P-3m1", "share_of_atoms": 0.125, "formation_energy_eV_per_atom": -1.26}], "energy_above_that_mixture_meV_per_atom": 87}, "structure": {"cell": {"a": 6.533, "c": 28.152}, "sites": [["Rb", "3a", 0, 0, 0], ["Co", "6c", 0, 0, 0.2449], ["Mn", "3b", 0, 0, 0.5], ["Br", "6c", 0, 0, 0.3288], ["Br", "18f", 0.024, 0.3369, 0.5546]], "relaxed_in": "r²SCAN+U+rVV10 (U = 2.3 eV on Co and 1.7 eV on Mn)", "before_relaxation": {"source": "a calculated one from the Alexandria database", "space_group": "R-3", "cell": {"a": 6.71, "c": 29.74}, "sites": [["Rb", "3a", 0, 0, 0], ["Co", "6c", 0, 0, 0.2439], ["Mn", "3b", 0, 0, 0.5], ["Br", "6c", 0, 0, 0.3222], ["Br", "18f", 0.0028, 0.3274, 0.5537]]}}, "notes_on_the_results": {"notes": ["Through its 4 Br, Co shares corners with 3 Mn. Through its 6 Br, Mn shares corners with 6 Co. That count leaves out Rb.", "Occupations of the d shells' natural orbitals, out of 1 for each spin, with U = 2.3 eV on Co and 1.7 eV on Mn: Co, majority 1.00 × 5 and minority 0.96 × 2, 0.15, 0.12 × 2; Mn, majority 1.00 × 3, 0.94 × 2 and minority 0.13 × 2, 0.04, 0.03 × 2.", "The electrons with a U may settle in several states, and this is the lowest that a search found in this cell.", "Its Fermi level lies about 0.2 eV below a gap of about 2.6 eV, with 1 hole between them for every 12 atoms.", "The crystal comes out as a metal with its U, which suits insulators: a U favours moments, and an order of charges or orbitals that would open a gap can be missed."]}, "run_times": {"relaxation_and_ground_state": ["The learned potential PET-OMat, first guess at the structure, which DFT may not use (12 atoms): 13 s on 4 vCPUs (AMD EPYC).", "r²SCAN+U+rVV10 single point, 7 runs (12 atoms, spin-polarised): from 5 s (25 k-points, light settings) to 11 s (32 k-points) on 4 vCPUs (AMD EPYC), summing to 53 s.", "r²SCAN+U+rVV10 single point, 22 runs (spin-polarised): from 5 s (12 atoms, 98 k-points, light settings) to 17 s (24 atoms, 54 k-points, light settings) on 16 vCPUs (AMD EPYC), summing to 3.2 min.", "r²SCAN+U+rVV10 search for the lowest filling of the orbitals, 2 runs (12 atoms, 16 k-points, spin-polarised, light settings): 19 to 63 s each on 4 vCPUs (AMD EPYC).", "r²SCAN+U+rVV10 relaxation (12 atoms, 108 k-points, spin-polarised, 6 steps): 17 s on 16 vCPUs (AMD EPYC).", "r²SCAN+U+rVV10 single point with band energies, 2 runs (12 atoms, 256 k-points, spin-polarised): 9 s (bands at 17 k-points) and 20 s (bands at 112 k-points) on 16 vCPUs (AMD EPYC).", "Together these used 74 vCPU-minutes."]}}